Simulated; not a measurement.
{"formula": "ScW", "space_group": "P4/nmm", "property": "orbital make-up of the electronic states", "method": {"name": "r²SCAN, with Löwdin's projections of the states", "program": "our DFT code", "known_error": "In our tests on 61 crystals, our DFT code and VASP agreed within 0.05 eV on a centre and 1 point on a share nine times in ten, but another choice of orbitals often changes a share by 10 to 60% of itself, and typically moves a centre by 0.1 eV, or by 0.3 for an early metal's d and 0.7 for a metal's p."}, "notes": ["Our DFT code projects the states on free atoms' orbitals, made orthogonal by Löwdin's method, and our own script averages over energy, so counts and shares are approximate.", "A shell's centre is the mean energy of the middle 80% of its filled states, over all its element's atoms, and its marks are the means around their 10% and 90% points. Its count includes its share of the bonds, so a formally empty shell has one too.", "Energies are from the Fermi level, and states are counted down to −17 eV. A shell may have gaps between its marks, so its centre is a mean and needn't be a level. Weight in a distant band can pull a mark far out, and the centre too.", "Densities of states are of both spins, and are converged to about 5%, except beside narrow peaks and in dips. Those at the Fermi level are averaged over about 0.1 eV, so beside a steep edge they take in its tail.", "The rest of the states lies in shells that aren't named, such as most elements' outer s, or in no orbital, as between the atoms. Most metals' empty p shells aren't projected on, so their neighbours' counts and shares take in part of that weight.", "The d shell of Sc is wide enough to take in part of the neighbours' states, so its weight in the filled states and at the Fermi level can be too high.", "These states are calculated without spin–orbit coupling, which would split W 5d."], "structure": {"origin_choice": 2, "cell": {"a": 3.233, "c": 7.572}, "sites": [["Sc", "2c", 0.25, 0.25, 0.1739], ["W", "2c", 0.25, 0.25, 0.5916]], "relaxed_in": "r²SCAN", "starting_structure": "a calculated one from the Alexandria database"}, "values": {"filled_shells": {"Sc 3d": {"electrons_per_atom": 1.8, "centre_eV": -1.3, "lower_mark_eV": -3.3, "upper_mark_eV": -0.3}, "W 5d": {"electrons_per_atom": 5.1, "centre_eV": -2.11, "lower_mark_eV": -4.0, "upper_mark_eV": -0.5}}, "states_at_the_fermi_level_per_eV_per_atom": 0.72, "mean_states_per_eV_per_atom_in_ranges_from_the_fermi_level": {"−1.5 to 0 eV": 1.1, "−0.3 to 0 eV": 1.05, "0 to 0.3 eV": 0.58, "0 to 1.5 eV": 0.93}, "shares_at_the_fermi_level_percent": {"W 5d": 47, "Sc 3d": 35, "the rest": 18}, "states_at_the_fermi_level_per_eV_per_atom_of_its_element": {"Sc 3d": 0.51, "W 5d": 0.67}}, "ground_state": {"method": "r²SCAN", "program": "our DFT code", "energy_above_hull_meV_per_atom": 141, "magnetic_order": "none"}, "notes_on_the_results": {"notes": ["Within 1.5 eV of the Fermi level the density of states, per eV and atom and averaged over about 0.1 eV, is highest (2.22) at +0.90 eV. It stays above half of that from +0.68 to +1.13 eV. Within 1.5 eV of the Fermi level it is lowest (0.42) at +0.40 eV."]}, "run_times": {"this_property": ["Our DFT code, r²SCAN single point with density of states (4 atoms, 605 k-points, 3,600-point k-mesh for the density of states): 32 s on 4 vCPUs (Intel Xeon)."]}}